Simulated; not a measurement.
{"formula": "La2CuGe", "space_group": "P2_1/m", "property": "plasma frequency and Fermi velocity", "method": {"name": "r²SCAN", "program": "The DFT code and BoltzTraP2 26.3.1", "known_error": "In our tests on 28 metals, its plasma frequencies missed the measured ones by 13% in the median and were mostly too high, most of all in the magnets Fe and FeSn, at 1.7 and 2.6 times the measured."}, "notes": ["BoltzTraP2 interpolated the bands from 2620 irreducible k-points. The sums over the Fermi surface are at 300 K, without spin–orbit coupling. The plasma frequency is Drude's, unscreened. All electrons are taken to have one mean free path λ, which isn't calculated. Correlations that make electrons heavier are left out.", "These are the figures of the magnetic order that is given, and can change much with that order.", "The remaining notes are on the crystal's structure and ground state.", "r²SCAN can give a metal moments that are too large, or that the real one lacks, and can choose the wrong order."], "caution": "The crystal's structure or ground state is in some doubt; see the notes after the results.", "values": {"plasma_frequency_eV": 1.7, "rms_fermi_velocity_1e5_m_per_s": 1.94, "resistivity_times_mean_free_path_1e-16_ohm_m2": 36.6, "lowest_plasma_frequency_eV": 1.26, "highest_plasma_frequency_eV": 1.98, "resistivity_times_mean_free_path_along_best_axis_1e-16_ohm_m2": 28.7, "resistivity_times_mean_free_path_along_worst_axis_1e-16_ohm_m2": 62.4}, "structure": {"cell": {"a": 6.211, "b": 4.286, "c": 8.463, "beta": 110.69}, "sites": [["La", "2e", 0.2124, 0.25, 0.4098], ["La", "2e", 0.2233, 0.25, 0.9454], ["Cu", "2e", 0.5944, 0.25, 0.7718], ["Ge", "2e", 0.6595, 0.25, 0.2945]], "relaxed_in": "r²SCAN", "starting_structure": "a calculated one from the Alexandria database"}, "ground_state": {"method": "r²SCAN", "program": "dft", "energy_above_hull_meV_per_atom": 71, "magnetic_order": "antiferromagnetic", "kind_of_order_is_decided_in_this_method": false}, "notes_on_the_results": {"notes": ["The plasma frequency is 1.98 eV along b, 1.77 at 3° from a and 1.26 at 3° from the normal to the ab plane, with a root mean square of 1.70. On their own k-mesh, these sums have 0.77 states per eV and atom at the Fermi level.", "The resistivity times λ is 28.7 × 10⁻¹⁶ Ω m² along b, 32.1 at 3° from a and 62.4 at 3° from the normal to the ab plane, with a harmonic mean of 36.6.", "The remaining notes are on the crystal's structure and ground state.", "The magnetic order is undecided, since the lowest states are too close to rank with confidence."]}, "run_times": {"this_property": ["r²SCAN single point with band energies, 16 runs (16 atoms, 216 k-points, spin-polarised): from 62 s (bands at 150 k-points) to 2.6 min (bands at 437 k-points) on 16 vCPUs (AMD EPYC), summing to 30 min.", "BoltzTraP2, band interpolation and Boltzmann transport, 5 runs (16 atoms): from 4 s (22 bands, 52 irreducible k-points) to 47 s (24 bands, 2,620 irreducible k-points) on 4 vCPUs (AMD EPYC), summing to 72 s.", "Together these used 8.2 vCPU-hours."]}}